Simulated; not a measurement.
{"formula": "RbBr", "space_group": "Fm-3m", "property": "relaxed structure and formation energy", "method": {"name": "r²SCAN+rVV10", "program": "dft", "known_error": "On compounds with a large volume per atom in our tests, it missed measured formation enthalpies by 0.06 eV per atom and volumes by 1.7% on average. Its competing phases and elements may have used one too. Put on one zero, their energies agreed within 0.13 meV per atom in nine of ten, but about one magnetic run in fifty ended in another state."}, "notes": ["A learned potential took the relaxation's first steps, and DFT finished it. No distortion of lower symmetry was looked for, except any that an order of spins or orbitals brings, so the crystal may be unstable against one.", "The hull is built from a list of measured and predicted phases of these elements, in the same method. Most of those were relaxed by a learned potential and then loosely by DFT, which in a few left the potential's cell as it was.", "The formation energy is relative to bcc Rb and solid Br₂.", "The gap of a halide in r²SCAN+rVV10 is typically 25 to 35% too narrow, by our tests."], "values": {"formation_energy_eV_per_atom": -1.981, "energy_above_hull_meV_per_atom": 0, "cohesive_energy_eV_per_atom": 3.14, "band_gap_eV": 4.86, "gap_is_direct": true, "least_direct_gap_eV": 4.86, "density_g_per_cm3": 3.42, "volume_Å3_per_atom": 40.12, "magnetic_order": "none", "dimensions_of_bonding": 3, "is_polar": false, "nearest_neighbours_Å": {"Rb–Br": 3.42}, "neighbours": {"Rb": "6 Br at 3.42 Å [RbBr₆ octahedron]", "Br": "6 Rb at 3.42 Å"}, "lowest_mixture_of_other_formulas": [{"formula": "Rb6Br5", "space_group": "C2/m", "share_of_atoms": 0.786, "formation_energy_eV_per_atom": -1.772, "structure_is_from": "Alexandria"}, {"formula": "RbBr2", "space_group": "I4/mmm", "share_of_atoms": 0.214, "formation_energy_eV_per_atom": -1.295, "structure_is_from": "Alexandria"}], "energy_above_that_mixture_meV_per_atom": -312}, "measured": ["Measured at an unlisted temperature: a = 6.877 Å (source paper unknown; COD 9009737). That cell is probably in the old kX units, and so may be 0.2% too short. The relaxed volume is 1.3% smaller.", "The measured enthalpy of formation is −2.027 eV per atom, at 298 K, taken here to be of the form with space group Fm-3m (quoted by Brewer, UCRL-9952, 1961). Measured enthalpies take bromine as liquid, and the calculation as solid.", "The measured band gap is 7.5 eV, at 300 K, taken here to be of the form with space group Fm-3m (quoted by Mishra and Makov, Materials, 2022).", "Another published value of the band gap is 7.2 eV, at an unstated temperature, taken here to be of the form with space group Fm-3m (quoted by Aguado et al., arXiv:cond-mat/9809176, 1998).", "The measured optical gap is 6.6 eV, at an unstated temperature, from the lowest absorption peak, taken here to be of the form with space group Fm-3m (quoted by Onishi and Fu, arXiv:2406.06783, 2024).", "The measured bulk modulus is 16 GPa, at 4.2 K (quoted by Doll and Stoll, arXiv:cond-mat/9801031, 1998).", "The measured isotropic shear modulus is 6.46 GPa (quoted by Toher et al., arXiv:1611.05714, 2016).", "The measured isotropic Poisson's ratio is 0.298 (quoted by Toher et al., arXiv:1611.05714, 2016).", "The measured longitudinal speed of sound is 2.59 km/s, at 298 K (quoted by Belomestnykh, 2004).", "The measured transverse speed of sound is 1.4 km/s, at 298 K (quoted by Belomestnykh, 2004).", "The measured Debye temperature is 136 K, from elastic constants at 4.2 K (Lewis et al., Physical Review, 1967).", "The measured melting point is 967 K (quoted by Sangster and Pelton, Journal of Physical and Chemical Reference Data, 1987).", "The measured heat capacity is 26.4 J/(K·mol of atoms), at 298 K (quoted by the CRC Handbook of Chemistry and Physics, 2000).", "The measured standard entropy is 55 J/(K·mol of atoms), at 298 K (quoted by the CRC Handbook of Chemistry and Physics, 2000).", "The measured linear thermal expansion is 37.5 × 10⁻⁶/K, at room temperature (quoted by Li, Journal of Physical and Chemical Reference Data, 1976).", "The measured Grüneisen parameter is 1.5, at 298 K (quoted by Belomestnykh et al., 2004).", "The measured thermal conductivity of the lattice is 3.8 W/(m K), at 300 K (quoted by Toher et al., arXiv:1407.7789, 2014).", "The measured highest infrared-active phonon that isn't an LO mode is 88 cm⁻¹, by far-infrared transmission, on a film (Fuller, thesis, 1965).", "The measured static permittivity is 4.51, at 4.2 K (quoted by Li, Journal of Physical and Chemical Reference Data, 1976).", "The measured electronic permittivity is 2.34 (quoted by Onishi and Fu, arXiv:2406.06783, 2024).", "The measured refractive index is 1.553, on a powder (Swanson et al., NBS Circular 539, 1957).", "The measured isotropic chemical shift of its Br atoms is 71.7 ppm, relative to solid KBr (quoted by Yates and Bartók, Faraday Discussions, 2025).", "The measured first step of the 4f–5d absorption, at the band's low-energy edge, of dilute Eu²⁺ in this crystal is 3.16 eV, from compiled spectroscopic data (assessed by Dorenbos, Journal of Materials Chemistry C, 2023).", "The measured Stokes shift of dilute Eu²⁺ in this crystal is 0.17 eV, from compiled spectroscopic data (assessed by Dorenbos, Journal of Materials Chemistry C, 2023).", "The measured 5d–4f emission of dilute Eu²⁺ in this crystal is 2.99 eV, as the absorption less the Stokes shift, from compiled spectroscopic data (assessed by Dorenbos, Journal of Materials Chemistry C, 2023).", "The measured elastic constants are C₁₁ = 38.6 GPa, C₁₂ = 4.74 GPa and C₄₄ = 4.08 GPa, at 4.2 K, on a single crystal (quoted by Wang et al., RSC Advances, 2016).", "A measured enthalpy of formation is usually for about 298 K, and from the elements in their standard states. It includes zero-point motion and the heat that the compound and its elements take up from 0 K, which a calculated formation energy leaves out.", "A measured gap includes the effects of vibrations and of spin–orbit coupling, which usually narrow it, and an optical one is lower again by the exciton's binding. Where the gap is indirect, a value that isn't said to be direct or indirect may be the lowest direct gap.", "Measured: band gap 7.2 eV.", "Measured: band gap 7.4 eV (rocksalt).", "Measured: cohesive energy 3.05 eV per atom.", "Measured: cohesive energy 3.12 eV per atom (NaCl structure).", "Measured: cohesive energy 140.8 kcal/mol.", "Measured: density 3.359 g/cm³ (rock salt, single crystal, 295 K, X-ray density).", "Measured: density 3.35 g/cm³ (single crystal, 300 K).", "Measured: density 3.35 g/cm³ (face-centred cubic).", "Measured: formation enthalpy -394.59 kJ/mol (298 K).", "Measured: formation enthalpy -394.6 kJ/mol (cubic, 298 K).", "Measured: formation enthalpy -389.2 kJ/mol (298 K).", "Measured: volume 40.65 Å³/atom (diffraction)."], "structure": {"cell": {"a": 6.847}, "sites": [["Rb", "4a", 0, 0, 0], ["Br", "4b", 0.5, 0.5, 0.5]], "relaxed_in": "r²SCAN+rVV10", "before_relaxation": {"source": "a measured one from the Crystallography Open Database", "space_group": "Fm-3m", "cell": {"a": 6.877}, "sites": [["Rb", "4a", 0, 0, 0], ["Br", "4b", 0.5, 0.5, 0.5]]}}, "notes_on_the_results": {"notes": ["Another structure of this formula, one from the Materials Project in space group Pm-3m, lies 3 meV per atom below the crystal, which counts as a tie, and its volume is about 16% smaller.", "The relaxed crystal is itself among the listed phases, one from the Materials Project, and the Materials Project or the COD lists a sample in its space group.", "No moments survive from a start with parallel spins.", "The band gap is direct, at Γ.", "The temperature of 300 K that is given for the measured band gap is doubtful. The paper that quotes that gap has it only as the heading of a column, which also lists two silver halides' gaps at about the values that optical absorption gives at 4.2 K (Joesten, thesis, 1966)."]}, "run_times": {"relaxation_and_ground_state": ["r²SCAN+rVV10 single point (2 atoms, 5×5×5 k-mesh, spin-polarised): 5 s on 4 vCPUs (AMD EPYC).", "r²SCAN+rVV10 relaxation, 2 runs (2 atoms): 4 s (8×8×8 k-mesh, 2 steps) and 7 s (5×5×5 k-mesh, 5 steps) on 4 vCPUs (AMD EPYC).", "r²SCAN+rVV10 single point with band energies, 2 runs (2 atoms, 5×5×5 k-mesh): 3 s (bands at 2 k-points) and 4 s (bands at 47 k-points) on 4 vCPUs (AMD EPYC).", "Together these used 92 vCPU-seconds."]}}